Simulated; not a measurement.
{"formula": "La3MgTi4O12", "space_group": "P1", "property": "refractive index and optical absorption", "method": {"name": "r²SCAN+U by independent particles, moved to HSE06's gap, without excitons, local fields, phonons or spin–orbit coupling", "program": "dft", "known_error": "We have no test on magnets, and in our tests on 54 other crystals with direct gaps over 1.2 eV, it missed the refractive index measured below the gap by 3% on average."}, "notes": ["In a magnet one shift for all transitions is crude, and those within an ion's own shell, which colour many such crystals, are missing. r²SCAN+U misplaces the f levels of La, so the transitions from or to them are unreliable.", "HSE06 can hold up moments and open a false gap in a compound that is really a metal, as many with one d electron or a mixed valence are.", "The onsets share the error of HSE06's gap. In our tests on seven magnetic oxides of Ti or V, HSE06's gap was 0.9 to 2.2 eV wider than the measured one.", "Coordinates of k are in the reciprocal axes of the conventional cell.", "The remaining notes are on the crystal's structure and ground state.", "r²SCAN+U can choose the wrong magnetic order, or give one to a crystal that really has none.", "A U can give moments to a compound with one d electron that really has none, as it does the metal SrVO₃, and VO₂, whose ions really pair.", "With a U, an order of the d orbitals can distort a crystal far more than it really does."], "caution": "The crystal's structure or ground state is in some doubt; see the notes after the results.", "values": {"refractive_index_at_long_wavelengths": 2.34, "electronic_permittivity": 5.48, "refractive_index_at_589_nm": 2.47, "refractive_index_at_589_nm_by_polarisation": {"at 40° from a": 2.26, "at 9° from c": 2.56, "at 38° from b": 2.6}, "birefringence_at_long_wavelengths": 0.087, "birefringence_at_589_nm": 0.342, "abbe_number": null, "onset_of_direct_absorption_at_1_per_μm_eV": 1.77, "onset_above_band_gap_eV": 0.26, "onset_of_direct_absorption_at_10_per_μm_eV": 1.86, "direct_absorption_at_589_nm_per_μm": 17, "efficiency_of_an_ideal_solar_cell_0.5_μm_thick_by_direct_absorption_percent": 23.1}, "structure": {"cell": {"a": 5.522, "b": 5.523, "c": 7.906, "alpha": 90.48, "beta": 90.67, "gamma": 90.25}, "sites": [["La", "1a", 0, 0, 0], ["La", "1a", 0.0811, 0.0118, 0.4993], ["La", "1a", 0.5772, 0.4948, 0.498], ["Mg", "1a", 0.5195, 0.4911, 0.9955], ["Ti", "1a", 0.0416, 0.501, 0.2408], ["Ti", "1a", 0.0491, 0.5025, 0.7577], ["Ti", "1a", 0.5384, 0.9972, 0.2415], ["Ti", "1a", 0.5414, 0.0028, 0.7562], ["O", "1a", 0.0116, 0.5752, 0.5047], ["O", "1a", 0.1224, 0.4391, 0.9902], ["O", "1a", 0.2288, 0.806, 0.7755], ["O", "1a", 0.2386, 0.8096, 0.2209], ["O", "1a", 0.3202, 0.2934, 0.2998], ["O", "1a", 0.3248, 0.3004, 0.6974], ["O", "1a", 0.55, 0.1186, 0.993], ["O", "1a", 0.5498, 0.928, 0.5071], ["O", "1a", 0.7334, 0.6752, 0.1836], ["O", "1a", 0.7367, 0.6827, 0.8135], ["O", "1a", 0.8311, 0.193, 0.2817], ["O", "1a", 0.8453, 0.2143, 0.7189]], "relaxed_in": "r²SCAN+U (U = 1.4 eV on Ti)", "starting_structure": "a calculated one from the Materials Project"}, "ground_state": {"method": "r²SCAN+U", "program": "dft", "energy_above_hull_meV_per_atom": 47, "magnetic_order": "ferrimagnetic", "kind_of_order_is_decided_in_this_method": false}, "notes_on_the_results": {"notes": ["Every transition is moved up by 0.78 eV, which makes the least direct gap 1.63 eV, as in HSE06. The band gap in HSE06 is 1.52 eV, and without a phonon or the flip of a spin nothing is absorbed between the two.", "The transition across r²SCAN+U's least direct gap, at the zone-boundary point k = (0.5, −0.5, 0), is forbidden or nearly so: its Kane energy 2|p|²/m is under 0.01 eV. No transition at that point up to 3.0 eV higher has a mean Kane energy of 1 eV.", "The polarisations' onsets lie close together: their spread, from where one reaches 1 per μm to where all do, is 0.05 eV.", "Up to 9 eV, the mean ε₂, smoothed by 0.1 eV, has peaks of 4.3 at 2.0 eV, 1.2 at 3.2 eV and 1.0 at 3.8 eV.", "Light of 589 nm lies above the direct gap, so the index there is the real part of a complex one, which we haven't tested and which can change fast with the wavelength. The mean index doesn't rise from 656 nm to 486, where it is 3.07 and 2.13, so it has no Abbe number.", "Sunlight (AM1.5G) offers 28.5 mA/cm² above the band gap of 1.52 eV, of which a film 500 nm thick on a mirror, with no reflection at its front, absorbs 20.8 by direct transitions. With only the radiative loss of a perfect absorber with that gap, a film's efficiency would be 23.1%.", "The remaining notes are on the crystal's structure and ground state.", "The crystal's relaxation began in space group Amm2 with 20 atoms in the primitive cell, and didn't keep that symmetry.", "The magnetic order is undecided, since the runs disagree on how the lowest states rank.", "Against the structure on which the magnetic orders were first compared, the lowest one's relaxation strains the crystal by up to 1.2% and shifts atoms by up to 0.28 Å."]}, "run_times": {"this_property": ["HSE06 single point with band energies (20 atoms, 32 k-points, bands at 1 k-point, spin-polarised): 90 s on 16 vCPUs (Intel Xeon).", "r²SCAN+U single point with independent-particle optics (20 atoms, 150 k-points, 75-point k-mesh for the optics, 193 bands, k·p interpolation between the k-points, spin-polarised): 2.5 min on 16 vCPUs (AMD EPYC).", "r²SCAN+U single point with independent-particle optics (20 atoms, 150 k-points, 1 k-point for the optics, 82 empty bands, spin-polarised): 2.4 min on 16 vCPUs (AMD EPYC).", "Together these used 1.7 vCPU-hours."]}}